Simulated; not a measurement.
{"formula": "ZrCuIn2", "space_group": "P4/mmm", "property": "orbital make-up of the electronic states", "method": {"name": "r²SCAN, with Löwdin's projections of the states", "program": "our DFT code", "known_error": "In our tests on 61 crystals, our DFT code and VASP agreed within 0.05 eV on a centre and 1 point on a share nine times in ten, but another choice of orbitals often changes a share by 10 to 60% of itself, and typically moves a centre by 0.1 eV, or by 0.3 for an early metal's d and 0.7 for a metal's p."}, "notes": ["Our DFT code projects the states on free atoms' orbitals, made orthogonal by Löwdin's method, and our own script averages over energy, so counts and shares are approximate.", "A shell's centre is the mean energy of the middle 80% of its filled states, over all its element's atoms, and its marks are the means around their 10% and 90% points. Its count includes its share of the bonds, so a formally empty shell has one too.", "Energies are from the Fermi level, and states are counted down to −12 eV, or −17 for Zr 4d, In 5s and In 5p. A shell may have gaps between its marks, so its centre is a mean and needn't be a level. Weight in a distant band can pull a mark far out, and the centre too.", "Densities of states are of both spins, and are converged to about 5%, except beside narrow peaks and in dips. Those at the Fermi level are averaged over about 0.1 eV, so beside a steep edge they take in its tail.", "The rest of the states lies in shells that aren't named, such as most elements' outer s, or in no orbital, as between the atoms. Most metals' empty p shells aren't projected on, so their neighbours' counts and shares take in part of that weight.", "These states are calculated without spin–orbit coupling, which would split In 5p."], "structure": {"cell": {"a": 4.299, "c": 4.196}, "sites": [["Zr", "1a", 0, 0, 0], ["Cu", "1c", 0.5, 0.5, 0], ["In", "2e", 0, 0.5, 0.5]], "relaxed_in": "r²SCAN", "starting_structure": "a calculated one from the Alexandria database"}, "values": {"filled_shells": {"Zr 4d": {"electrons_per_atom": 3.3, "centre_eV": -1.84, "lower_mark_eV": -5.2, "upper_mark_eV": -0.4}, "Cu 3d": {"electrons_per_atom": 9.7, "centre_eV": -2.73, "lower_mark_eV": -3.3, "upper_mark_eV": -1.9}, "In 5s": {"electrons_per_atom": 1.1, "centre_eV": -5.99, "lower_mark_eV": -8.7, "upper_mark_eV": -2.2}, "In 5p": {"electrons_per_atom": 2.3, "centre_eV": -3.15, "lower_mark_eV": -7.1, "upper_mark_eV": -0.8}}, "states_at_the_fermi_level_per_eV_per_atom": 0.34, "mean_states_per_eV_per_atom_in_ranges_from_the_fermi_level": {"−1.5 to 0 eV": 0.63, "−0.3 to 0 eV": 0.36, "0 to 0.3 eV": 0.32, "0 to 1.5 eV": 0.29}, "shares_at_the_fermi_level_percent": {"Zr 4d": 62, "In 5p": 22, "Cu 3d": 8, "In 5s": 2, "the rest": 7}, "states_at_the_fermi_level_per_eV_per_atom_of_its_element": {"Zr 4d": 0.85, "Cu 3d": 0.1, "In 5s": 0.011, "In 5p": 0.15}}, "ground_state": {"method": "r²SCAN", "program": "our DFT code", "energy_above_hull_meV_per_atom": 40, "magnetic_order": "none"}, "notes_on_the_results": {"notes": ["Within 1.5 eV of the Fermi level the density of states, per eV and atom and averaged over about 0.1 eV, is highest (0.83) at −1.15 eV. Within 1.5 eV of the Fermi level it is lowest (0.21) at +1.10 eV."]}, "run_times": {"this_property": ["Our DFT code, r²SCAN single point with density of states (4 atoms, 576 k-points, 3,600-point k-mesh for the density of states): 22 s on 4 vCPUs (AMD EPYC)."]}}